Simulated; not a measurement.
{"formula": "Sc2O2(SeO3)", "space_group": "P2_1/c", "property": "large polarons", "method": {"name": "r²SCAN, by Fröhlich's model and Feynman's solution of it, from the band masses, the Born charges and the vibrations at Γ", "program": "dft", "known_error": "In our tests on six simple semiconductors and halides, the electrons' coupling lay within 20% of the value that follows from measurements in five (listed by Devreese, arXiv:cond-mat/0004497) and was half of it in CuCl (whose measured phonon we took from memory), and holes, edges of d or f bands and compounds of Pb, Bi or Po weren't tested."}, "notes": ["Spin–orbit coupling is left out. Where an edge is made of the levels of Se, other than s levels, it can change that carrier's mass severalfold, and the other values change with the mass.", "Masses are in electron masses, at the polar phonons' energy from each band edge, and α is the Fröhlich coupling. The model leaves out short-range forces, which can trap a carrier whatever its α.", "Here k is in the reciprocal vectors of the cell that is given.", "The remaining notes are on the crystal's structure and ground state.", "The gap in r²SCAN is typically 20 to 30% too narrow, by our tests."], "caution": "Some of these results are doubtful; see the notes after them.", "values": {"electron_frohlich_coupling": 3.71, "electron_polaron_binding_meV": 299, "electron_polaron_mass_m_e": 6.0, "hole_frohlich_coupling": 5.71, "hole_polaron_binding_meV": null, "hole_polaron_mass_m_e": null, "mean_longitudinal_polar_phonon_meV": 76}, "structure": {"cell": {"a": 7.9, "b": 5.277, "c": 11.22, "beta": 113.14}, "sites": [["Sc", "4e", 0.0191, 0.0453, 0.1503], ["Sc", "4e", 0.1984, 0.0199, 0.4989], ["Se", "4e", 0.4047, 0.109, 0.8346], ["O", "4e", 0.0365, 0.7498, 0.5323], ["O", "4e", 0.1118, 0.6386, 0.8209], ["O", "4e", 0.2584, 0.1394, 0.9145], ["O", "4e", 0.2672, 0.2341, 0.6867], ["O", "4e", 0.4531, 0.6473, 0.1008]], "relaxed_in": "r²SCAN", "starting_structure": "a calculated one from the Materials Cloud three-dimensional crystals database, as copied in the data set Massive Atomic Diversity"}, "ground_state": {"method": "r²SCAN", "program": "dft", "energy_above_hull_meV_per_atom": 0, "magnetic_order": "none"}, "notes_on_the_results": {"notes": ["ε∞ is 3.75 and ε₀ is 11.4, and 1/ε∞ − 1/ε₀, as a mean over directions, is 0.179. The longitudinal polar modes that screen most lie between 47 and 111 meV.", "Electrons, at Γ: the conductivity mass is 2.0, and α uses ⟨√m⟩² = 2.3. Summed over the polar modes, α is 3.71, and with a mean phonon of 76 meV the length √(ħ/2mω) is 4.7 Å. The polaron is bound by 299 meV, and its mass is 6.0. With the band's anisotropy, the coupling is taken to add to the polaron's mass as α = 4.41 would in a round band. By direction and band, the masses run from about 1.1 to 5.8 or more, so one mass stands for them only roughly. So heavy a carrier, with so short a length, may really be a small polaron, which this model doesn't describe.", "Holes, at the zone-boundary point k = (0.5, 0, 0): the conductivity mass is 5.0, and α uses ⟨√m⟩² = 5.5. Summed over the polar modes, α is 5.71, and with a mean phonon of 76 meV the length √(ħ/2mω) is 3.0 Å. The polaron is bound by 483 meV, and its mass is 37. The polaron's binding and mass count as no value, since so strongly coupled a carrier may well trap itself and hop, which a large polaron's model doesn't describe."]}, "run_times": {"this_property": ["r²SCAN DFPT Γ-point phonons, permittivity and Born charges with their ground state (32 atoms, 24 k-points, further k-points of its own for the field's response): 84 s on 16 vCPUs (AMD EPYC).", "r²SCAN single point with band energies, 2 runs (32 atoms, 24 k-points, bands at 105 k-points): 29 to 31 s each on 16 vCPUs (AMD EPYC).", "Together these used 38 vCPU-minutes."]}}